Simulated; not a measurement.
{"formula": "Sc3Au4Zn", "space_group": "P4/mmm", "property": "relaxed structure and formation energy", "method": {"name": "r²SCAN", "program": "our DFT code", "known_error": "On alloys and other crystals with few anions or none in our tests, it missed measured formation enthalpies by 0.05 eV per atom and volumes by 1.5% on average. Its competing phases and elements may have used any of our builds. Put on one zero, their energies agreed within 0.13 meV per atom in nine of ten, but about one magnetic run in fifty ended in another state."}, "notes": ["A learned potential took the relaxation's first steps, and DFT finished it. No distortion of lower symmetry was looked for, except any that an order of spins or orbitals brings, so the crystal may be unstable against one.", "The values with spin–orbit coupling rest on a further run, with no atom moved. All the others leave it out. In our tests on six compounds, our DFT code and VASP differed by 0.01 eV per atom on average in the coupling's effect on the formation energy.", "The hull is built from a list of measured and predicted phases of these elements, in the same method. Most of those were relaxed by a learned potential and then loosely by DFT, which in a few left the potential's cell as it was.", "In our tests the cohesive energies of 22 transition metals missed by 0.4 eV per atom on average, and a compound carries its elements' errors in proportion.", "The states at the Fermi level are averaged over about 0.1 eV.", "A label such as Sc1 counts that element's sites, in the structure's order.", "The formation energy is relative to hcp Sc (ferromagnetic in r²SCAN, unlike the real metal; the moments lower that metal by about 40 meV per Sc atom), fcc Au and hcp Zn.", "Our list of phases has no other structure of this formula, so none was compared."], "values": {"formation_energy_eV_per_atom": -0.726, "energy_above_hull_meV_per_atom": 67, "cohesive_energy_eV_per_atom": 4.13, "band_gap_eV": 0.0, "states_at_fermi_level_per_eV_per_atom": 0.46, "unenhanced_sommerfeld_coefficient_mJ_per_K2_per_mol_of_atoms": 1.09, "density_g_per_cm3": 11.13, "volume_Å3_per_atom": 18.44, "magnetic_order": "none", "formation_energy_with_spin_orbit_eV_per_atom": -0.75, "band_gap_with_spin_orbit_eV": 0.0, "states_at_fermi_level_with_spin_orbit_per_eV_per_atom": 0.47, "dimensions_of_bonding": 3, "is_polar": false, "nearest_neighbours_Å": {"Au–Zn": 2.8, "Sc–Au": 2.87}, "neighbours": {"Sc1": "8 Au at 2.91 Å and 6 Sc (4 at 3.33 and 2 at 3.48 Å)", "Sc2": "8 Au (4 at 2.87 and 4 at 2.95 Å), 1 Zn at 3.15 Å and 5 Sc (4 at 3.33 and 1 at 3.48 Å)", "Au1": "8 Sc (4 at 2.91 and 4 at 2.95 Å) and 6 Au (4 at 3.33, 1 at 3.41 and 1 at 3.42 Å)", "Au2": "4 Zn at 2.80 Å, 4 Sc at 2.87 Å and 6 Au (1 at 3.03, 4 at 3.33 and 1 at 3.41 Å)", "Zn": "8 Au at 2.80 Å and 2 Sc at 3.15 Å"}, "shortest_distances_of_other_pairs_Å": {"Zn–Zn": 3.33}, "lowest_mixture_of_other_formulas": [{"formula": "ScAu2", "space_group": "I4/mmm", "share_of_atoms": 0.375, "formation_energy_eV_per_atom": -0.874, "structure_is_from": "the Materials Project"}, {"formula": "ScAuZn", "space_group": "P-62m", "share_of_atoms": 0.375, "formation_energy_eV_per_atom": -0.669, "structure_is_from": "OQMD"}, {"formula": "ScAu", "space_group": "Cmcm", "share_of_atoms": 0.25, "formation_energy_eV_per_atom": -0.86, "structure_is_by_analogy": true}], "energy_above_that_mixture_meV_per_atom": 67}, "structure": {"cell": {"a": 3.334, "c": 13.266}, "sites": [["Sc", "1a", 0, 0, 0], ["Sc", "2g", 0, 0, 0.2624], ["Au", "2h", 0.5, 0.5, 0.129], ["Au", "2h", 0.5, 0.5, 0.3858], ["Zn", "1b", 0, 0, 0.5]], "relaxed_in": "r²SCAN", "before_relaxation": {"source": "a calculated one from the Alexandria database", "space_group": "P4/mmm", "cell": {"a": 3.373, "c": 13.274}, "sites": [["Sc", "1a", 0, 0, 0], ["Sc", "2g", 0, 0, 0.2608], ["Au", "2h", 0.5, 0.5, 0.1294], ["Au", "2h", 0.5, 0.5, 0.3839], ["Zn", "1b", 0, 0, 0.5]]}}, "notes_on_the_results": {"notes": ["The ScAu in the mixture lies 5 meV per atom below a measured form, which is in space group Pm-3m (COD 1510291).", "No lower state came from starting with parallel or opposed spins."]}, "run_times": {"relaxation_and_ground_state": ["The learned potential PET-MAD, first guess at the structure, which DFT may not use (8 atoms): 13 s on 4 vCPUs (AMD EPYC).", "Our DFT code, r²SCAN single point, 10 runs: from 8 s (8 atoms, 256 k-points, light settings) to 32 s (16 atoms, 128 k-points, spin-polarised, light settings) on 4 vCPUs, summing to 3.2 min.", "Our DFT code, r²SCAN single point (16 atoms, 128 k-points, spin-polarised, light settings): 15 s on 16 vCPUs (AMD EPYC).", "Our DFT code, r²SCAN relaxation (8 atoms, 256 k-points, 6 steps): 19 s on 4 vCPUs (Intel Xeon).", "Our DFT code, r²SCAN single point with band energies (8 atoms, 288 k-points, bands at 169 k-points): 21 s on 4 vCPUs (Intel Xeon).", "Our DFT code, r²SCAN single point with density of states (8 atoms, 144 k-points, 1,152-point k-mesh for the density of states): 16 s on 4 vCPUs (AMD EPYC).", "Our DFT code, r²SCAN+SOC single point with density of states (8 atoms, 144 k-points, 1,152-point k-mesh for the density of states): 19 s on 16 vCPUs (AMD EPYC).", "Together these used 27 vCPU-minutes."]}}